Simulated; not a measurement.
{"formula": "SrRh2", "space_group": "Fd-3m", "property": "surface energy and work function", "of": {"face": "(1 1 1)", "terminations": ["Rh, with Sr at 0.56 Å beneath it as cut", "Sr, with 3 Rh at 1.67 Å beneath it as cut"]}, "method": {"name": "r²SCAN on a slab", "program": "dft", "known_error": "In our r²SCAN tests on four faces of Fe and Ni, work functions were 0.25 to 1.0 eV too low, and Fe's mean surface energy matched measurement; other magnets' are untested."}, "notes": ["The slab was started in the crystal's magnetic order, and no other was tried at the face.", "The surface stress is rough: in our test on one face of a metal, it went from 0.8 to 1.9 N/m with the mesh and the thickness.", "The cut breaks 35.1 Sr–Rh (3.19 Å), 11.7 Rh–Rh (2.72 Å) and 11.7 Sr–Sr (3.33 Å) bonds per nm², for the two new faces together.", "The slab's two sides differ, so its energy and stress are their means, and any pair of numbers is in the order of the terminations.", "The slab is bare and stoichiometric. A learned potential (PET-OMat) chose its cut and starting positions, from which r²SCAN relaxed it, with its middle held. A reconstruction may have been missed, and no other thickness was tried."], "caution": "The crystal's structure or ground state is in some doubt; see the notes after the results.", "values": {"mean_surface_energy_J_per_m2": 1.21, "work_function_eV": [2.72, 1.79], "mean_tensile_surface_stress_averaged_over_directions_N_per_m": 2.3, "outer_atoms_move_out_from_slab_middle_A": [{"Rh": -0.3}, {"Sr": 0.0}]}, "structure": {"origin_choice": 2, "cell": {"a": 7.694}, "sites": [["Sr", "8a", 0.125, 0.125, 0.125], ["Rh", "16d", 0.5, 0.5, 0.5]], "relaxed_in": "r²SCAN", "starting_structure": "a measured one from the Crystallography Open Database", "slab": {"atoms": 18, "thickness_A": 13.3, "surface_cell": {"a": 5.44, "b": 5.44, "gamma": 120.0}}}, "ground_state": {"method": "r²SCAN", "program": "dft", "energy_above_hull_meV_per_atom": 0, "magnetic_order": "ferromagnetic"}, "notes_on_the_results": {"notes": ["Another cut of this face gives 1.19 J/m².", "The remaining notes are on the crystal's structure and ground state.", "DFT often gives a metal weak moments that the real one lacks, so this one's may not be real."]}, "run_times": {"this_property": ["The learned potential PET-OMat, first guess at the structure, which DFT may not use (6 atoms): 10 s on 4 vCPUs (AMD EPYC).", "The learned potential PET-OMat, screening and relaxations of candidate slabs, 3 runs (at most 96 atoms): from 27 s (1 face) to 2.8 min (7 faces) on 16 vCPUs (AMD EPYC), summing to 3.9 min.", "r²SCAN relaxation in a fixed cell, 10 runs (spin-polarised, cell with vacuum): from 60 s (18 atoms, 49 k-points, 4 steps) to 4.8 min (36 atoms, 25 k-points, 7 steps) on 16 vCPUs (Intel Xeon), summing to 30 min.", "r²SCAN single point, 10 runs (spin-polarised): from 41 s (18 atoms, 100 k-points, cell with vacuum) to 5.2 min (24 atoms, 80 k-points, cell with vacuum) on 16 vCPUs, summing to 29 min.", "r²SCAN single point, 3 runs (6 atoms, spin-polarised): from 2.0 min (1,500 k-points) to 2.6 min (1,920 k-points) on 4 vCPUs (Intel Xeon), summing to 6.8 min.", "Together these used 17 vCPU-hours.", "These runs were for 7 cuts of its faces together."]}}